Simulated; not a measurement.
{"formula": "C5H6BiCl4N", "space_group": "Cc", "property": "dielectric response", "method": {"name": "r²SCAN perturbation theory for the field, and r²SCAN+rVV10 finite displacements for the vibrations, at 0 K", "program": "dft", "known_error": "In our tests of r²SCAN on salts of Pb or Bi, without spin–orbit coupling, the static permittivity was typically 17% from the measured one and up to 68% (12 crystals), and no electronic permittivity under 10 was compared with a measurement, but no tested crystal was molecular or hydrogen-bonded."}, "notes": ["Harmonic stretches of bonds to H lie several per cent above the real ones.", "r²SCAN can greatly overstate the polar distortion of a salt of Pb or Bi, and the frequencies and the static permittivity may then be well off.", "Any group that turns in the real crystal, and would add to the static permittivity, is held here in one orientation.", "The indices and the reflectance, at normal incidence, hold well below the gap and above the vibrations, and the polarisability is by Clausius and Mossotti's relation. A single permittivity is a mean over directions, and the single index and the reflectance follow from the mean electronic permittivity. The principal indices are listed lowest first, and the birefringence is their spread.", "Tensors have x along a and y in the plane of a and b, and a Born tensor is that of the atom at its site's listed position, with a row for each direction of the field. An element's sites are numbered in the structure's order.", "The listed frequencies are harmonic, at Γ and transverse, with each degenerate set given once. Stability away from Γ wasn't calculated.", "The static permittivity is for a cell that keeps its shape, so it leaves out any part from a piezoelectric strain.", "The remaining notes are on the crystal's structure and ground state.", "Without spin–orbit coupling, the gap in r²SCAN+rVV10 of a compound of Pb, Bi or Po can be far wider than the real one, as it is in PbTe and Bi₂Te₃.", "With spin–orbit coupling a gap in r²SCAN+rVV10 is usually too narrow, so it needn't be nearer the real one than the gap without."], "caution": "Some of these results are doubtful; see the notes after them.", "structure": {"cell": {"a": 12.552, "b": 13.019, "c": 7.13, "beta": 118.15}, "sites": [["N", "4a", 0.0233, 0.1662, 0.0009], ["H", "4a", 0.0621, 0.2361, 0.0076], ["H", "4a", 0.0899, 0.0829, 0.5381], ["H", "4a", 0.1804, 0.0916, 0.0551], ["H", "4a", 0.2607, 0.4292, 0.4264], ["H", "4a", 0.3659, 0.2615, 0.4535], ["H", "4a", 0.3746, 0.4076, 0.9662], ["Bi", "4a", 0.4702, 0.0855, 0.9917], ["C", "4a", 0.037, 0.014, 0.5175], ["C", "4a", 0.0888, 0.0807, 0.028], ["C", "4a", 0.353, 0.4283, 0.454], ["C", "4a", 0.4086, 0.3353, 0.4674], ["C", "4a", 0.4174, 0.4814, 0.9776], ["Cl", "4a", 0.1033, 0.4098, 0.9301], ["Cl", "4a", 0.1093, 0.2832, 0.4515], ["Cl", "4a", 0.3275, 0.0729, 0.56], ["Cl", "4a", 0.3263, 0.2183, 0.009]], "relaxed_in": "r²SCAN+rVV10", "starting_structure": "a measured one from the Crystallography Open Database"}, "values": {"static_permittivity": 7.22, "electronic_permittivity": 3.22, "ionic_permittivity": 4.01, "refractive_index": 1.79, "principal_refractive_indices": [1.73, 1.811, 1.838], "birefringence": 0.107, "reflectance_below_the_gap": 0.081, "electronic_polarisability_Å3_per_formula_unit": 26.1, "static_permittivity_tensor": [[7.12, 0, -1.64], [0, 6.59, 0], [-1.64, 0, 7.96]], "electronic_permittivity_tensor": [[3.27, 0, -0.05], [0, 3.38, 0], [-0.05, 0, 3.0]], "born_charges_e": [{"site": "N", "mean": -0.36, "tensor": [[-0.18, -0.27, 0.04], [-0.31, -0.73, 0.02], [0.02, -0.01, -0.18]]}, {"site": "H1", "mean": 0.58, "tensor": [[0.37, 0.19, -0.09], [0.25, 0.95, -0.05], [-0.11, -0.18, 0.41]]}, {"site": "H2", "mean": 0.21, "tensor": [[0.18, -0.03, 0.01], [0.01, 0.29, -0.04], [0.02, -0.04, 0.17]]}, {"site": "H3", "mean": 0.25, "tensor": [[0.4, 0.05, -0.01], [0.03, 0.16, 0.01], [-0.01, -0.06, 0.19]]}, {"site": "H4", "mean": 0.19, "tensor": [[0.24, 0.03, 0], [0, 0.15, 0], [-0.02, -0.04, 0.19]]}, {"site": "H5", "mean": 0.23, "tensor": [[0.19, 0.04, -0.03], [0.05, 0.3, -0.04], [-0.06, -0.08, 0.2]]}, {"site": "H6", "mean": 0.2, "tensor": [[0.14, 0, 0], [0.04, 0.32, -0.02], [0.01, -0.02, 0.14]]}, {"site": "Bi", "mean": 3.92, "tensor": [[3.78, 0.07, -0.66], [0.08, 3.84, 0.08], [-0.83, 0.03, 4.16]]}, {"site": "C1", "mean": -0.26, "tensor": [[-0.51, 0.38, -0.06], [0.08, -0.13, 0.04], [-0.1, 0.1, -0.14]]}, {"site": "C2", "mean": 0.21, "tensor": [[0.17, 0.37, 0.06], [-0.17, 0.35, -0.04], [0.12, 0.1, 0.12]]}, {"site": "C3", "mean": -0.22, "tensor": [[0.11, -0.29, 0.07], [0.03, -0.65, -0.02], [0.12, -0.11, -0.11]]}, {"site": "C4", "mean": 0.21, "tensor": [[0, 0.11, -0.03], [-0.48, 0.48, 0], [-0.09, 0.06, 0.15]]}, {"site": "C5", "mean": 0.18, "tensor": [[0.28, -0.05, 0.04], [-0.07, 0.25, 0.01], [0.1, -0.02, 0.03]]}, {"site": "Cl1", "mean": -1.49, "tensor": [[-0.98, 0.47, 0.16], [0.44, -1.4, -0.18], [0.2, -0.17, -2.08]]}, {"site": "Cl2", "mean": -1.19, "tensor": [[-1.54, 0.82, 0.21], [0.87, -1.46, -0.19], [0.27, -0.19, -0.58]]}, {"site": "Cl3", "mean": -1.47, "tensor": [[-1.11, 0.5, 0.15], [0.53, -1.2, -0.36], [0.16, -0.37, -2.11]]}, {"site": "Cl4", "mean": -1.2, "tensor": [[-1.53, 0.71, 0.13], [0.88, -1.52, -0.15], [0.2, -0.15, -0.55]]}], "infrared_active_frequencies_cm-1": [31, 37, 43, 44, 46, 55, 59, 64, 65, 67, 68, 72, 79, 89, 92, 93, 97, 102, 103, 109, 115, 117, 119, 121, 126, 128, 130, 131, 135, 142, 158, 174, 185, 202, 204, 255, 261, 275, 283, 394, 395, 408, 411, 618, 619, 648, 649, 691, 697, 764, 769, 892, 893, 903, 906, 1011, 1012, 1019, 1020, 1026, 1028, 1048, 1049, 1063, 1063, 1079, 1079, 1079, 1080, 1180, 1181, 1212, 1213, 1292, 1294, 1366, 1367, 1407, 1407, 1508, 1508, 1569, 1570, 1638, 1639, 1660, 1661, 3156, 3156, 3181, 3182, 3207, 3207, 3210, 3210, 3216, 3216, 3370, 3372], "permittivity_that_each_adds": [0.02, 0.01, 0.04, 0.04, 0.43, 0.0, 0.01, 0.0, 0.0, 0.09, 0.08, 0.11, 0.01, 0.03, 0.04, 0.0, 0.07, 0.0, 0.02, 0.82, 0.01, 0.64, 0.03, 0.02, 0.03, 0.0, 0.05, 0.04, 0.01, 0.14, 0.52, 0.03, 0.3, 0.04, 0.01, 0.17, 0.0, 0.09, 0.0, 0.0, 0.0, 0.0, 0.0, 0.0, 0.0, 0.0, 0.0, 0.02, 0.0, 0.01, 0.0, 0.0, 0.0, 0.0, 0.0, 0.0, 0.0, 0.0, 0.0, 0.0, 0.0, 0.0, 0.0, 0.0, 0.0, 0.0, 0.0, 0.0, 0.0, 0.0, 0.0, 0.0, 0.0, 0.0, 0.0, 0.0, 0.0, 0.0, 0.0, 0.0, 0.0, 0.0, 0.0, 0.0, 0.0, 0.0, 0.0, 0.0, 0.0, 0.0, 0.0, 0.0, 0.0, 0.0, 0.0, 0.0, 0.0, 0.01, 0.0], "other_optical_frequencies_cm-1": [], "highest_polar_longitudinal_frequency_cm-1": 3378}, "ground_state": {"method": "r²SCAN+rVV10", "program": "dft", "energy_above_hull_meV_per_atom": 131, "magnetic_order": "none"}, "notes_on_the_results": {"notes": ["Of the 4.01 that the ions add to the mean permittivity, 0.82 comes from the vibration at 109 cm⁻¹ (kinetic energy 72% Cl, 13% Bi and 12% C), 0.64 from that at 117 cm⁻¹ (80% Cl) and 0.52 from that at 158 cm⁻¹ (76% Cl and 23% Bi). The lowest vibration that adds 0.1 or more is at 46 cm⁻¹ (47% C, 17% N, 16% Cl and 11% H), and adds 0.43. The polar vibrations' mean frequency, weighted by what each adds and taken over inverse squares, is 92 cm⁻¹. That leaves out those under 46 cm⁻¹, which together add only 0.10.", "The lowest optical vibration's kinetic energy is 36% Bi, 35% Cl and 21% C, and the highest one's 93% H.", "The stiffness against its softest strain is too small, or too uncertain, to tell whether the structure is mechanically stable."]}, "run_times": {"this_property": ["r²SCAN+rVV10 finite-difference Γ-point phonons with their ground state (34 atoms, 18 k-points): 19 min on 16 vCPUs (AMD EPYC).", "r²SCAN DFPT permittivity and Born charges with their ground state (34 atoms, 18 k-points, further k-points of its own for the field's response): 26 s on 16 vCPUs (AMD EPYC).", "Together these used 5.1 vCPU-hours."]}}